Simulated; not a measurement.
{"formula": "HgVO3", "space_group": "P-1", "property": "one free layer's structure and bands, and the energy to peel it off the crystal", "method": {"name": "r²SCAN+rVV10, with HSE06 for the gap that is marked so", "program": "dft", "known_error": "In our tests its exfoliation energies lay within the wide scatter of measurements for three crystals and 35% under the one measurement for a fourth, the gaps of 11 monolayers were on average a fifth narrower than tunnelling spectra give on a substrate (which itself narrows them), and the ionisation energies of three dichalcogenides were within 0.15 eV of the usual values on a substrate, so that with the narrow gaps their affinities came out 0.4 to 0.6 eV too large, while wide-gap BN's ionisation energy was 1.5 eV too small. Those tests were all without HSE06."}, "notes": ["Energies are for each Å² that the layer has in the crystal.", "Here k is in the reciprocal vectors of the layer's cell.", "The layer's other figures leave out spin–orbit coupling.", "The layer was relaxed with about 14 Å of vacuum between its images, keeping its symmetry, and wasn't tested for distortions or unstable vibrations.", "The space group and the ground state are the bulk crystal's, as are the sizes of the errors in the later notes, though their warnings about the method hold for the layer too.", "The remaining notes are on the crystal's structure and ground state.", "In our tests on thirteen oxides of pentavalent V, the gap in r²SCAN was from 13% narrower than the measured one to 30% wider, and more often wider."], "caution": "Some of these results are doubtful; see the notes after them.", "values": {"exfoliation_energy_meV_per_Å2": null, "layer_band_gap_eV": null, "layer_spacing_in_the_crystal_Å": 4.01, "shortest_contact_between_layers_Å": 2.72}, "structure": {"free_layer": {"layer_group_in_its_standard_setting": "p-1", "cell": {"a": 3.608, "b": 8.983, "gamma": 97.92}, "columns": ["element", "x", "y", "height_Å"], "atoms": [["Hg", 0.2844, 0.3978, -0.615], ["Hg", 0.7156, 0.6022, 0.615], ["V", 0.7635, 0.0658, -1.099], ["V", 0.2365, 0.9342, 1.099], ["O", 0.7268, 0.9691, -2.414], ["O", 0.8494, 0.2565, -1.516], ["O", 0.2716, 0.0686, -0.475], ["O", 0.7284, 0.9314, 0.475], ["O", 0.1506, 0.7435, 1.516], ["O", 0.2732, 0.0309, 2.414]], "relaxed_in": "r²SCAN+rVV10"}, "bulk_crystal": {"cell": {"a": 3.565, "b": 4.663, "c": 8.658, "alpha": 92.25, "beta": 102.72, "gamma": 89.64}, "sites": [["Hg", "2i", 0.1402, 0.1843, 0.423], ["V", "2i", 0.327, 0.6233, 0.1355], ["O", "2i", 0.2003, 0.4814, 0.909], ["O", "2i", 0.3351, 0.9671, 0.1506], ["O", "2i", 0.4146, 0.5169, 0.3284]], "relaxed_in": "r²SCAN+rVV10", "starting_structure": "a calculated one from the Materials Project"}}, "ground_state": {"method": "r²SCAN+rVV10", "program": "dft", "energy_above_hull_meV_per_atom": 0, "magnetic_order": "none"}, "notes_on_the_results": {"notes": ["The state of the free layer is in doubt, since its cell was still changing at our limit on its steps. So the relaxed layer's figures are unreliable, and none is given as a value. Its structure is given as its runs left it.", "Where the edges lie is less sure than the gap, since other valleys may come close.", "In HSE06, by the DFT code, at the same positions and without spin–orbit coupling, the layer's gap is 3.35 eV, direct or nearly so. The crystal's gap in HSE06 is 2.74 eV.", "In the DFT code's r²SCAN+rVV10, the layer's gap is 2.57 eV with spin–orbit coupling and 2.57 eV without.", "The shortest contact between the crystal's layers is Hg–O, which may be partly a chemical bond, unlike those in the van der Waals crystals of our tests.", "The longer bonds between the layers would make the crystal count as three-dimensional if all were about 0.1 Å shorter, so calling it layered says little about how firmly the layers hold.", "The remaining notes are on the crystal's structure and ground state.", "Learned potentials relaxed some other structures of this formula and put them higher, and DFT didn't calculate them, so one may still be lower."]}, "run_times": {"this_property": ["r²SCAN+rVV10 single point, 6 runs (10 atoms): from 11 s to 18 s (both of those: 21 k-points, cell with vacuum) on 4 vCPUs (AMD EPYC), summing to 84 s.", "r²SCAN+rVV10 relaxation in a fixed cell, 12 runs (10 atoms, 21 k-points, cell with vacuum): from 10 s (6 steps) to 19 s (7 steps) on 16 vCPUs, summing to 2.4 min.", "r²SCAN+rVV10 single point with band energies, 6 runs (10 atoms, cell with vacuum): from 7 s (21 k-points, bands at 15 k-points) to 16 s (20 k-points, bands at 94 k-points) on 16 vCPUs (AMD EPYC), summing to 72 s.", "HSE06 single point with band energies (10 atoms, 18 k-points, bands at 3 k-points, cell with vacuum): 20 s on 32 vCPUs (AMD EPYC).", "HSE06 single point with band energies (10 atoms, 80 k-points, bands at 2 k-points): 20 s on 16 vCPUs (AMD EPYC).", "r²SCAN+rVV10+SOC single point with band energies (10 atoms, 12 k-points, bands at 13 k-points, cell with vacuum): 22 s on 16 vCPUs (AMD EPYC).", "Together these used 85 vCPU-minutes."]}}